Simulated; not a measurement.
{"property": "adsorption energy", "adsorbate": "Ta(NMe2)5", "adsorbate_name": "pentakis(dimethylamido)tantalum", "adsorbate_formula": "C10H30N5Ta", "surface": "TiN(111), with a full layer of NH in the places of the next N", "series": ["Adsorption of compounds of Ta on TiN(111), with a full layer of NH in the places of the next N, changing the ligands", "Adsorption of Ta(NMe2)5 on NHx-ended nitrides, changing the nitride", "Adsorption of Ta(NMe2)5 on TiN(111), changing how the surface is ended"], "definition": "The energy of the slab with one adsorbate, less those of the relaxed clean slab and the free adsorbate, so that a negative one means binding. It has no zero-point, thermal or spin–orbit term.", "method": "Plane-wave PAW DFT, with a dipole correction and Gaussian smearing of 0.2 eV, extrapolated to none. r²SCAN+rVV10 relaxed the slabs at a cutoff of 570 eV with a shifted 2×2 mesh, and their energies are single points with a shifted 3×3 mesh. rev-vdW-DF2 and vdW-DF2 each relaxed the lowest structure and its references again, with no search of its own (so a looser form may be lower in it) and with the slab scaled to its own lattice, at 510 eV (570 for vdW-DF2). The free adsorbate is in a box, at Γ with 0.01 eV of smearing, relaxed from a conformer that the learned potential OrbMol chose. The DFT code's cutoffs are the middle of a smooth edge, and its single points have its search for lower electronic states. The slab's runs have no spin.", "slab": "The slab was cut from the bulk crystal, with 7 atomic layers, of which 4 are Ti. The lowest 3 are held at the bulk's places. A held layer of O covers its back. Its pattern was then repeated in a wider cell. Its cell has 76 Ti, 76 N, 19 H and 19 O, and one adsorbate on one side, which is 0.68 per nm².", "search": "The learned potential PET-MAD with D3 and another learned potential proposed poses from 240 starts and 48 further moves. DFT took a few steps in 10 trials, and went on to relax 3. The search was for the whole molecule, and didn't look for its reactions, whose products may lie much lower. Starts were put in contact, so a barrier may lie between the gas and a structure here.", "known_errors": "This sort of face wasn't checked against measurements. On others r²SCAN+rVV10 mostly bound small adsorbates too strongly, with mean errors of 23% for atoms, radicals and CO on bare metals, 31% for other molecules there and 41% on bare conducting compounds. Against the RPA on its own structures, on Cu, Ru, Mo and TiN, r²SCAN+rVV10 bound molecules more strongly by 0.42 eV on average (44%, in 38 cases), and atoms and radicals by 0.45 eV (12%, in 17). rev-vdW-DF2 did so by 21% and 13%. In 70 random cases, two searches that were at least as thorough as this one differed by over 0.05 eV in five (by up to 1.2 eV, or about 50%), and in a sixth only one of them found a minimum with the molecule whole. So a lower structure is missed in a few per cent or more. In 25 cases, 1.3 to 2 times the area moved the energy by 0.02 eV on average (1%), and 0.19 at most. On ten metallic faces two more held layers moved CO's and O's energies by 0.06 eV on average (2%), and by 0.13 at most.", "notes": ["The full, ordered layer is an idealised ending."], "adsorption_energy_eV": {"r²SCAN+rVV10": -0.85, "rev-vdW-DF2": -0.69, "vdW-DF2": -0.76}, "agreement": "The 3 functionals agree on the sign. They span 0.16 eV, or 19% of r²SCAN+rVV10's value.", "log10_of_the_desorption_rate_per_s": {"about": "Only an estimate, which takes the binding energy for the barrier. Its prefactor of 1e16 per second is assumed, and could be off by two or three powers of ten. Each 0.1 eV of error in the energy is about another, and r²SCAN+rVV10 mostly binds too strongly, so the true rate is probably higher, and may lie outside the range. A reaction may come first.", "150 °C": {"r²SCAN+rVV10": 6, "range_over_the_functionals": [6, 8]}, "300 °C": {"r²SCAN+rVV10": 9, "range_over_the_functionals": [9, 10]}}, "in_r²SCAN+rVV10": {"geometry": {"about": "A bond here is a distance within 0.4 Å of the sum of two covalent radii, or 0.3 Å with H.", "binding": "No atom of it is within bonding distance of the surface, and it has no ordinary hydrogen bond.", "pair_that_comes_nearest_to_a_bond_ang": {"adsorbate H to surface H": 2.03}, "height_of_its_lowest_C_over_the_outermost_N_ang": 3.14, "its_most_changed_bonds_free_and_adsorbed_ang": {"Ta–N": [[2.026, 2.047], [2.027, 2.046], [1.985, 1.973], [2.042, 2.039]]}, "largest_move_in_the_slab_but_for_H_ang": {"Ti": 0.01}, "shortest_distance_to_its_periodic_images_ang": 5.4}, "parts_of_the_energy_eV": {"straining_the_slab": 0.01, "straining_the_adsorbate": 0.06, "between_its_periodic_images_without_the_slab": -0.01, "joining_the_two_in_those_shapes": -0.91}, "rVV10's_term_within_the_whole_eV": -0.73, "bader_charges_e": {"net_on_the_adsorbate's_atoms": -0.01}, "dipole_of_the_free_adsorbate_debye": 0.68, "work_function_clean_and_covered_eV": [2.49, 2.32], "other_relaxed_structures": [{"binding": "No atom of it is within bonding distance of the surface, and it has no ordinary hydrogen bond.", "energy_from_the_same_zero_eV": -0.79}], "structure": {"about": "In Å, from the slab's nearest atom, with z along the outward normal.", "cell_ang": [[13.02, 0.0, 0.0], [-6.51, 11.276, 0.0], [0.0, 0.0, 34.0]], "adsorbate": ["Ta 3.84 1.13 3.71", "C 5.03 3.98 3.44", "N 5.18 2.57 3.13", "C 6.38 2.41 2.32", "H 4.98 4.59 2.52", "H 4.14 4.17 4.02", "H 5.90 4.34 4.00", "H 6.49 1.39 1.97", "H 7.28 2.69 2.89", "H 6.35 3.07 1.44", "C 1.21 2.59 4.16", "N 2.40 2.53 3.34", "C 2.26 3.40 2.19", "H 1.04 3.61 4.53", "H 1.29 1.92 5.02", "H 0.31 2.30 3.59", "H 3.15 3.36 1.56", "H 2.11 4.45 2.49", "H 1.40 3.12 1.57", "C 5.43 -1.08 2.13", "N 5.28 -0.25 3.30", "C 6.47 -0.33 4.13", "H 4.55 -1.02 1.49", "H 5.59 -2.14 2.40", "H 6.31 -0.78 1.53", "H 6.64 -1.36 4.47", "H 6.37 0.31 5.01", "H 7.37 -0.02 3.58", "C 4.38 2.13 6.52", "N 3.83 1.09 5.68", "C 3.28 0.00 6.46", "H 4.82 2.93 5.92", "H 5.17 1.74 7.18", "H 3.61 2.58 7.17", "H 2.49 0.36 7.14", "H 2.85 -0.76 5.82", "H 4.06 -0.47 7.08", "C 2.65 -1.70 3.30", "N 2.50 -0.28 3.06", "C 1.30 -0.08 2.27", "H 3.55 -1.92 3.88", "H 1.78 -2.09 3.85", "H 2.70 -2.27 2.36", "H 1.32 -0.71 1.37", "H 0.40 -0.38 2.84", "H 1.19 0.95 1.96"], "nearest_atoms_of_the_slab": ["H 0.00 0.00 0.00", "H 7.63 2.32 0.00", "H 2.81 -1.22 0.01", "H 4.84 3.53 0.01", "H 7.97 -0.62 0.01", "H 5.19 0.61 0.01", "H 5.55 -2.45 0.00", "H -0.32 2.94 0.01", "H 2.11 4.76 0.01", "H 2.47 1.72 0.01", "N 0.05 -0.02 -1.01", "H 0.40 -2.99 0.02", "H 7.25 5.32 0.01", "N 2.80 -1.21 -1.01", "N 7.60 2.35 -1.01", "N 4.85 3.54 -1.00", "N 7.94 -0.62 -1.00", "N 5.54 -2.40 -1.01", "N 5.19 0.57 -1.01", "H 3.14 -4.18 0.01", "N -0.29 2.94 -1.00", "N 2.11 4.73 -1.01", "N 2.45 1.75 -1.01", "H 4.51 6.50 0.01", "N 0.40 -2.99 -1.00", "N 7.25 5.32 -1.00", "Ti 1.08 -1.40 -2.07", "Ti 6.22 -0.81 -2.06"]}}, "as_the_other_functionals_relaxed_it": {"rev-vdW-DF2": {"lattice_longer_by_percent": 0.1, "distance_from_its_H_to_H_ang": 2.03}, "vdW-DF2": {"lattice_longer_by_percent": 2.5, "distance_from_its_C_to_H_ang": 2.61}}, "orbital_levels_from_the_vacuum_eV": {"about": "An empty level within 1.2 eV of the vacuum is left out.", "r²SCAN+rVV10": {"free_adsorbate": {"highest_filled": -4.47}}}, "runs_below": "They are those on the slab with its adsorbate, and any that ran out of memory. The references' had like inputs, and are left out with their warnings. The first steps were stopped after six on purpose, which the DFT code can call a failure.", "run_times": ["run in the DFT code that needed more memory, 8 runs: 96 to 461 s each on 8 vCPUs (AMD EPYC).", "relaxations with a learned potential, and not DFT (236 atoms): 52 s on one shared H100.", "search for poses with the learned potential PET-MAD-S 1.6.0 and D3 (236 atoms): 4,826 s on 16 vCPUs (AMD EPYC).", "r²SCAN+rVV10 first steps from several poses in the DFT code, 3 runs (236 atoms): 990 to 2,525 s each on 16 vCPUs (AMD EPYC, Intel Xeon).", "r²SCAN+rVV10 relaxation, 3 runs (236 atoms): 586 to 1,066 s each on 16 vCPUs (AMD EPYC).", "r²SCAN+rVV10 single point, 3 runs (236 atoms): 503 to 667 s each on 32 vCPUs (Intel Xeon).", "rev-vdW-DF2 relaxation (236 atoms): 474 s on 16 vCPUs (AMD EPYC).", "rev-vdW-DF2 single point (236 atoms): 126 s on 32 vCPUs (Intel Xeon).", "vdW-DF2 relaxation (236 atoms): 1,219 s on 16 vCPUs (AMD EPYC).", "vdW-DF2 single point (236 atoms): 170 s on 32 vCPUs (Intel Xeon)."]}